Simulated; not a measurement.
{"step": "NiCp2* → Ni(cyclo[CCHCHCHCH])(Cp)* + H*", "covered_by": "N(CH3)2*, 4 in the cell, or 2.6 a nm²", "abbreviations": {"Cp": "cyclopentadienyl, C5H5"}, "face": "NiSi(111)", "about": "Part of a network of reactions for the thermal atomic layer deposition of NiSi on itself. The slab was cut from the crystal at rev-vdW-DF2's lattice (a = 5.156, b = 3.364, c = 5.600 Å), and is 8.2 Å thick, with its lowest 57% of atoms held and Ni and Si outermost. In rev-vdW-DF2 it had the lowest surface energy, by only 1 to 3%, of 39 endings of 9 low-index faces that aren't polar, each in its smallest cell, at chemical potentials midway between those of the film's equilibria with its two neighbouring solids. In rev-vdW-DF2's tests of this slab with Cl, CO and an adatom, a finer k-mesh than the energies' moved an energy of adsorption by up to 0.01 eV (0.8%), a wider cell (where the site was the same) by 0.009 eV (0.7%), and more held layers by 0.03 eV (2.3%), where the percentages are of those energies' mean size.", "method": "Plane-wave PAW DFT in our DFT code. rev-vdW-DF2 made the structures and vibrations, from starts that learned potentials proposed, and r²SCAN+rVV10, optB88-vdW and RPBE are single points on those structures. optB88-vdW is close kin to rev-vdW-DF2, so their agreement shows little. RPBE has no dispersion, so it binds large fragments too weakly, to the slab and to each other. A star marks what is adsorbed. Energies are electronic, with no zero-point energy unless they say so. PET-MAD ran with D3 dispersion. The slab is Ni56Si64, with its lowest 68 atoms held, in a cell of 1.54 nm² by 27.5 Å, with a dipole correction. Its k-mesh is 2×2 shifted for structures and 3×3 shifted for energies, which are extrapolated from a Gaussian smearing of 0.2 eV. Each energy had a search for lower electronic states. rev-vdW-DF2's also tested for a magnet, and the other methods have spin only where it found one. In a bond or a structure the slab's atoms are marked (s) and the layer's (l), and z is from the slab's highest atom under the layer alone. Atoms count as bonded within 1.22 times the sum of their covalent radii plus 0.1 Å, and hollows of different stacking aren't told apart. Wavenumbers are with the slab held still, so by the reduced mass the stretch of a bond to one of its atoms is too low, by up to about half where that atom is much the lighter. The layer is held still too, so the stretch of a heavy atom's bond to one of its light atoms can be several times too low. The layer's copies are spectators, and whatever the equation names is added to them. Every structure has that same count, which stay whole on the slab but are arranged anew, and its energy is taken against the layer alone, as its own search arranged it, which needn't be the lowest way. What is added can squeeze the spectators into the rest of a small cell, which can cost more than on a wide face at this coverage. Only a metal atom that is added, bare or in a complex, may bond to spectators, and not if one of its ligands is their like. Any other bond to one counts as another species, and so as another step. Whether such a layer would form, or last at a process's temperature, isn't tested here. Each reactant and product is at its lowest found, in a cell of its own with the whole layer. But NiCp2* was sought by landing the free molecule, so a lower form may lie behind a barrier. A path may pass through such a form, and the values still count from the given one.", "the_layer_alone_in_rev-vdW-DF2": {"copies_by_their_bonds": {"N to 1 Si": 4}}, "search": "The learned potential PET-MAD began 18 scans and 40 guesses with the bonds half made, tried tops in 64 further arrangements of the spectators, and refined the lowest. DFT tried 3 of its lowest paths, and a lower one may exist. Moves between sites, of the spectators too, are taken to be faster than the step.", "known_errors": ["Against 15 barriers of small molecules on Ru, Rh, Ir and NiAl, derived from measurements (three are those of functionals that match molecular beams, one of them RPBE), the mean absolute error was 0.41 eV (46% of the mean size) in rev-vdW-DF2, 0.50 (55%) in r²SCAN+rVV10, 0.35 (39%) in optB88-vdW and 0.16 (18%) in RPBE. On average rev-vdW-DF2 put the 7 from the gas 0.56 eV (77%) too low, the 5 splittings on the surface 0.29 eV (31%) too low and the 3 recombinations 0.28 eV (22%) too high. In rev-vdW-DF2, 29 differences between them of over 0.2 eV (0.87 on average) were 58% off, and 86% had the right sign. So rev-vdW-DF2 missed our pass mark (0.2 eV and 25%, with differences under 50% off and 85% right in sign). RPBE met it. Trends between faces are barely tested. No measured case had a halogen, a precursor or a large ligand, or was on Mo or a silicide.", "In all 26 whole reactions that were checked against tabulated enthalpies (of metal halides, carbonyls and RuO₄), all four methods put the way from the gaseous precursor to the film too far uphill, by a mean 1.6 to 1.9 eV a molecule (47% to 57% of the mean size). Their spread doesn't show this error, and how it's shared among the steps is unknown.", "That check is of clean faces. Among spectators only two values were checked, water's binding among O on Ru and CO's barrier to burning among O on Rh (with 0.44 of a layer, against the measured 0.5), and the mean absolute error was 0.18 eV (20% of the mean size) in rev-vdW-DF2, 0.33 (37%) in r²SCAN+rVV10, 0.18 (21%) in optB88-vdW and 0.27 (30%) in RPBE. These are too few for a pass.", "A lower arrangement may exist. A fragment that is no step's reactant has seldom had such a start.", "Of 161 random states and tops on covered faces, a search twice as long from another seed found one lower by over 0.1 eV for 29 (18%), by 1.12 eV at most, and only a higher one for 25. It found one for 1 of the 2 that had none.", "In 14 random cases with no spin in the narrower cells, VASP's r²SCAN+rVV10 gave the saddles' heights over their two ends within 0.008 eV of this program's on average (1.0% of their mean size), and 0.04 eV at worst."], "outcome": "The top is a saddle that was converged on DFT's forces, with a negative curvature along its mode. DFT relaxations from its two sides gave the structures before and after it. Those could stop at 0.05 eV/Å, so either may be a shelf and no true minimum.", "top_above_the_reactants_eV": {"covered": {"rev-vdW-DF2": 0.77, "r²SCAN+rVV10": 0.58, "optB88-vdW": 0.7, "RPBE": 0.83, "range": "0.25 eV, 35% of their mean size (0.19 eV without RPBE)"}, "clean": {"rev-vdW-DF2": 0.97, "r²SCAN+rVV10": 0.92, "optB88-vdW": 0.99, "RPBE": 1.13}}, "top_above_the_free_molecule_eV": {"covered": {"rev-vdW-DF2": -0.38, "r²SCAN+rVV10": -0.37, "optB88-vdW": -0.56, "RPBE": 1.57, "range": "2.13 eV, 296% of their mean size (0.19 eV without RPBE)", "signs": "differ, but only by RPBE's"}, "clean": {"rev-vdW-DF2": -0.93, "r²SCAN+rVV10": -0.85, "optB88-vdW": -0.92, "RPBE": 0.46}}, "rise_of_the_top_from_the_clean_face_eV": {"rev-vdW-DF2": 0.55, "r²SCAN+rVV10": 0.48, "optB88-vdW": 0.36, "RPBE": 1.11, "range": "0.75 eV, 120% of their mean size (0.19 eV without RPBE)", "signs": "agree"}, "rates": {"about": "By transition-state theory, at kT/h over the highest in free energy of the top and the two sides, with no tunnelling, diffusion or count of equivalent paths. Where two fragments meet, a constant is per site, and is to be multiplied by both coverages. The adsorbate's atoms vibrate harmonically on a rigid slab, with imaginary modes and those under 50 cm⁻¹ raised to that, which understates the entropy of what is loosely bound. They leave out the layer's own vibrations and the entropy of its arrangements. The products apart have no energy here, so no rise to them is counted.", "°C": [200, 300, 400], "forward": {"rev-vdW-DF2_zero_point_change_to_the_top_eV": -0.2, "rev-vdW-DF2_prefactor_over_the_top_at_300_°C_per_s": "2.6e+13", "log10_rate_constant_per_s": {"rev-vdW-DF2": [7.3, 8.4, 9.3], "r²SCAN+rVV10": [9.3, 10.1, 10.7], "optB88-vdW": [8.0, 9.0, 9.8], "RPBE": [6.6, 7.9, 8.8], "range": [2.7, 2.2, 1.9], "range_without_RPBE": [2.0, 1.7, 1.4]}}, "from_the_gas": {"about": "Of an ideal gas that is trapped at every collision, and then either leaves or takes this step, on 15 sites a nm². It assumes a free way to where the path begins, which may be a ready hole in the layer, so the real chance may be orders of magnitude lower.", "collisions_per_site_and_s_at_10_Pa": [5900.0, 5300.0, 4900.0], "log10_chance_per_collision_if_the_way_in_is_free": {"rev-vdW-DF2": [-0.3, -0.8, -1.3], "r²SCAN+rVV10": [-0.3, -0.9, -1.4], "optB88-vdW": [0.0, -0.1, -0.3], "RPBE": [-20.7, -17.9, -15.9], "range": [20.7, 17.8, 15.6], "range_without_RPBE": [0.3, 0.8, 1.1]}}}, "in_rev-vdW-DF2": {"apart": {"NiCp2*": "C to 1 Si (×2)"}, "along_the_path": {"before": {"eV_against_the_top_on_the_structures_mesh": -0.35, "parting_C14–H15_Å": 1.14, "bonded": "C to 1 Si"}, "top": {"eV_against_the_top_on_the_structures_mesh": 0.0, "parting_C14–H15_Å": 1.55, "bonded": "C to 1 Si; H to 1 Si"}, "after": {"eV_against_the_top_on_the_structures_mesh": -0.37, "parting_C14–H15_Å": 2.54, "bonded": "C to 1 Si; H to 1 Si"}}, "at_the_top": {"bonds_to_the_slab_Å": {"C14–Si(s)": [1.91], "H15–Si(s)": [1.68]}, "own_bonds_Å": {"Ni1–C2": 2.18, "Ni1–C4": 2.17, "C2–C4": 1.43, "Ni1–C6": 2.13, "C4–C6": 1.43, "Ni1–C8": 2.12, "C6–C8": 1.43, "Ni1–C10": 2.15, "C2–C10": 1.43, "C8–C10": 1.43, "Ni1–C12": 2.18, "C12–C14": 1.46, "Ni1–C16": 2.2, "C14–C16": 1.46, "Ni1–C18": 2.07, "C16–C18": 1.41, "Ni1–C20": 2.06, "C12–C20": 1.41, "C18–C20": 1.44}, "bader_charge_e": -0.83, "bader_charges_e": {"Ni1": 0.66, "C2": -0.1, "C4": -0.11, "C6": -0.12, "C8": -0.12, "C10": -0.11, "C12": -0.1, "C14": -0.66, "C16": -0.1, "C18": -0.11, "C20": -0.11}, "work_function_eV": {"the_layer_alone": 3.89, "with_it": 3.47}, "moment_of_the_cell_μB": 1.24, "wavenumbers_cm-1": "876i 45 48 64 78 87 121 127 189 225 232 249 253 266 347 402 525 557 577 597 727 759 765 776 781 787 798 809 817 825 844 859 870 872 992 995 996 1021 1023 1033 1035 1103 1111 1114 1132 1241 1247 1311 1314 1327 1379 1390 1404 1409 3103 3108 3110 3122 3123 3130 3136 3138 3149", "to_the_nearest_spectators_Å": ["H9–H(l) 2.28", "H7–H(l) 2.33", "H15–H(l) 3.09"], "structure_Å": "Ni1 0.00 0.00 3.55; C2 1.17 -0.69 5.25; H3 0.85 -0.62 6.29; C4 1.91 0.30 4.54; H5 2.24 1.26 4.93; C6 2.10 -0.16 3.20; H7 2.58 0.37 2.39; C8 1.48 -1.45 3.09; H9 1.46 -2.06 2.19; C10 0.91 -1.77 4.36; H11 0.36 -2.68 4.60; C12 -0.83 1.64 2.39; H13 -0.23 2.42 1.91; C14 -1.44 0.51 1.69; H15 -2.67 1.19 1.04; C16 -2.03 -0.30 2.76; H17 -2.51 -1.26 2.60; C18 -1.98 0.42 3.98; H19 -2.42 0.11 4.92; C20 -1.24 1.64 3.75; H21 -1.02 2.40 4.49; Si(s) -0.93 -0.13 -0.03; Si(s) -3.69 1.52 -0.25; H(l) 0.11 -3.89 2.18; H(l) 4.72 1.10 2.98; H(l) -4.02 3.75 2.11"}}, "notes": ["In RPBE the reactant lies above the free molecule at this structure, so barriers and rates from that state mean little there."], "doubts": ["The barrier to getting through the layer from the gas has no estimate here, and may be what limits this step."], "run_times": ["a search for a fragment's layers with the learned potential PET-MAD (228 atoms): 10,190 s on 16 vCPUs (Intel Xeon).", "anneals by molecular dynamics, and relaxations with a learned potential, and not DFT (156 atoms): 132 s on one shared H100.", "relaxations with a learned potential, and not DFT (156 atoms): 4 s on one shared H100.", "rev-vdW-DF2 relaxation of a slab in our DFT code, 4 runs (156 atoms): 321 to 933 s each on 16 vCPUs (AMD EPYC, Intel Xeon).", "rev-vdW-DF2 single point on a slab in our DFT code, with a search for lower electronic states, 3 runs (156 atoms): 68 to 807 s each on 16 vCPUs (AMD EPYC, Intel Xeon).", "a search for a fragment's poses with the learned potential PET-MAD (141 atoms): 1,757 s on 16 vCPUs (AMD EPYC).", "a search for a step's saddles with the learned potential PET-MAD, 2 runs (141 to 177 atoms): 2,102 to 2,788 s each on 16 vCPUs (AMD EPYC).", "a search for a fragment's poses among spectators with the learned potential PET-MAD (177 atoms): 774 s on 16 vCPUs (AMD EPYC).", "rev-vdW-DF2 search for a saddle and its ends in our DFT code, with the learned potential PET-MAD choosing the steps (177 atoms): 3,822 s on 16 vCPUs (AMD EPYC).", "r²SCAN+rVV10 single point on a slab in our DFT code, with a search for lower electronic states (156 atoms): 366 s on 16 vCPUs (Intel Xeon).", "optB88-vdW single point on a slab in our DFT code, with a search for lower electronic states (156 atoms): 122 s on 16 vCPUs (Intel Xeon).", "RPBE single point on a slab in our DFT code, with a search for lower electronic states (156 atoms): 94 s on 16 vCPUs (Intel Xeon).", "rev-vdW-DF2 single point on a slab in our DFT code, with a search for lower electronic states (177 atoms): 282 s on 32 vCPUs (AMD EPYC).", "r²SCAN+rVV10 single point on a slab in our DFT code, with a search for lower electronic states (177 atoms): 314 s on 32 vCPUs (AMD EPYC).", "optB88-vdW single point on a slab in our DFT code, with a search for lower electronic states (177 atoms): 310 s on 32 vCPUs (AMD EPYC).", "RPBE single point on a slab in our DFT code, with a search for lower electronic states (177 atoms): 210 s on 32 vCPUs (AMD EPYC).", "rev-vdW-DF2 force constants of an adsorbate by finite differences in our DFT code, 4 runs (177 atoms): 2,087 to 3,585 s each on 16 vCPUs (AMD EPYC, Intel Xeon)."]}